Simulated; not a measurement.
{"formula": "Sc2Se3", "space_group": "C2/m", "property": "doping limits", "method": {"name": "r²SCAN supercells of the charged native defects, at one k-point, corrected for their size, and set against HSE06's band edges", "program": "VASP 6.6.1, with our DFT code for the band edges and the permittivity, and pydefect 0.10.1 for the correction", "known_error": "Where two crystals' limits differed by 0.75 eV or more, the one with the lower value had reached the higher measured carrier density in 26 of 26 p-type pairs, mostly against three oxides, and 36 of 47 n-type ones, and in wide gaps the limits can be too hopeful by 0.7 eV or more."}, "notes": ["The limits are from vacancies of Sc and Se; interstitial Sc and Se; the antisites Se on Sc and Sc on Se. Net charges are in brackets, with any spin. With its electrons paired, each is taken at its usual charges, or, if it has none, at growing charges of both signs, up to one that is too great for it, and beyond 4 only as far as its ions' full charges lead. Unpaired electrons are tried where one of those states has a level for them. A listed state needn't be the defect's stable one anywhere in the gap, and at a high charge may include carriers that the host traps beside it. The supercell has 50 atoms, and its images lie 10.9 Å apart. There, at one mean-value k-point, away from Γ, VASP relaxed 66 defect structures with PBEsol, and then, with r²SCAN, each defect's best at each charge that it held. A relaxation stops, often at its first step in the second functional, once it is predicted to gain under 4 meV more in the first or 8 meV in the second, and that gain is counted. One that runs out of steps may have up to 50 meV left. The size correction (after Kumagai and Oba) uses a static permittivity of 22 to 24 by axis.", "A limit is the Fermi level at which the first of these native defects costs nothing, and says nothing of whether a dopant dissolves or is shallow."], "caution": "Some of these results are doubtful; see the notes after them.", "structure": {"cell": {"a": 6.67, "b": 11.542, "c": 6.666, "beta": 109.55}, "sites": [["Sc", "2a", 0, 0, 0], ["Sc", "2d", 0, 0.5, 0.5], ["Sc", "4g", 0, 0.3339, 0], ["Se", "4i", 0.2565, 0, 0.7514], ["Se", "8j", 0.2487, 0.3362, 0.7553]], "relaxed_in": "r²SCAN", "starting_structure": "a calculated one from the Alexandria database"}, "values": {"host_band_gap_eV": 1.4, "p_type_limit_above_valence_band_eV": 0.17, "n_type_limit_below_conduction_band_eV": -0.62, "growth_for_these_limits": "the best for each doping"}, "ground_state": {"method": "r²SCAN", "program": "our DFT code", "energy_above_hull_meV_per_atom": 0, "magnetic_order": "none"}, "notes_on_the_results": {"notes": ["Aligned by the mean electrostatic potential, HSE06's valence-band top lies 0.20 eV below r²SCAN's, and its conduction-band bottom 0.27 eV above r²SCAN's, whose gap is 0.94 eV with the supercell's settings. The chemical potentials are bounded by the crystal's competing phases, calculated in our DFT code with r²SCAN at 0 K. Any lower form of its own formula is ignored.", "p-type limit: 0.17 eV, counted from the valence-band top into the gap. With the Fermi level there, interstitial Sc (3+) costs nothing. By HSE06's edges that is too near the edge to tell whether p-type doping is hindered. This is in the growth that favours p-type doping most, with chemical potentials, counted from the elements at 0 K, of −4.92 eV for Sc and 0.00 eV for Se, in equilibrium with elemental Se.", "In that growth, with the Fermi level at the valence-band top, the formation energies, in the order in which the donors would pin it, are −0.50 eV for interstitial Sc (3+), 2.44 eV for Sc on Se (5+), 0.56 eV for Se on Sc (+), 2.90 eV for Sc on Se (4+, spin 1/2), 1.46 eV for the Se vacancy (2+) and 3.71 eV for Sc on Se (3+). Interstitial Sc (3+) has 6 Se at 2.70 Å.", "n-type limit: −0.62 eV, counted from the conduction-band bottom into the gap, and so inside the band. Only with the Fermi level there would the Sc vacancy (3−) cost nothing. This is in the growth that favours n-type doping most, with chemical potentials, counted from the elements at 0 K, of −1.93 eV for Sc and −2.00 eV for Se, in equilibrium with solid Sc₃Se₄ (structure by analogy). The limit depends on how stable solid Sc₃Se₄ really is, for which only a predicted structure was used.", "In that growth, with the Fermi level at the conduction-band bottom, the formation energies, in the order in which the acceptors would pin it, are 1.86 eV for the Sc vacancy (3−), 5.23 eV for Se on Sc (3−), 4.83 eV for interstitial Se (2−), 5.75 eV for Se on Sc (2−, spin 1/2) and 6.17 eV for Se on Sc (−). Around the Sc vacancy (3−), its 6 nearest Se (at first 2.70 Å away) move about 0.05 Å outwards.", "Se on Sc (3+) and Se on Sc (2+) are left out, since each doesn't hold that charge here, and takes electrons from the valence band or from distant atoms. Sc on Se (+), the Se vacancy (2−), the Se vacancy (−), interstitial Se (−), Se on Sc (5−), Se on Sc (4−) and Sc on Se (−) are left out, since each doesn't hold that charge here, and gives electrons to the conduction band or to distant atoms. Whether a defect holds a charge was tested only in PBEsol or r²SCAN, so a state that is left out might be held with the Fermi level between r²SCAN's band edge and HSE06's. Both limits lie beyond r²SCAN's own band edges, so such a state could pin the Fermi level sooner. A hole or an electron in a wide orbital that is made of a band's own states is taken to move with that band's edge from r²SCAN to HSE06. The formation energies above include that change, which is 0.53 eV for interstitial Se (2−).", "Another form of this crystal is 2 meV per atom lower, so this one may be unstable to a distortion that this supercell can't hold.", "The remaining notes are on the crystal's structure and ground state.", "At its size, the gap in r²SCAN is typically 20 to 40% too narrow, by our tests, and can be under half the real one."]}, "run_times": {"this_property": ["Our DFT code, r²SCAN single point (10 atoms, 36 k-points): 6 s on 4 vCPUs (AMD EPYC).", "Our DFT code, HSE06 single point (10 atoms, 4×4×4 k-mesh): 45 s on 16 vCPUs (AMD EPYC).", "Our DFT code, r²SCAN single point with band energies (10 atoms, 84 k-points, bands at 4 k-points): 13 s on 4 vCPUs (AMD EPYC).", "Our DFT code, r²SCAN DFPT Γ-point phonons, permittivity and Born charges with their ground state (10 atoms, 4×4×4 k-mesh, 6×6×6 k-mesh for the density and further k-points of its own for the field's response): 92 s on 16 vCPUs (AMD EPYC).", "pydefect, finite-size charge corrections, 77 runs: 1 to 3 s each on 4 vCPUs (AMD EPYC), summing to 3.4 min.", "Its runs, timed or not, include those on the perfect crystal, and any on an element, but not those behind its hull of competing phases."]}}